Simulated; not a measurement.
{"series": "Crystals of M(C4H10NO)(Me)2 (C4H10NO is CNCCC[O-]; Me is [CH3-])", "what_changes": "the metal M, or the crystal's form", "about": "These values are gathered from the members' own records, and the series may have further members that aren't given here. A pair of members is compared in the methods that have both. The methods disagree on it if two put it in opposite orders, each by more than any stated margin, and it's otherwise too close to tell if one is within that margin. Signs are counted likewise. A percentage is null where the mean size is within the margin. Agreement between methods doesn't show that they're right.", "quantities": [{"quantity": "the static energy of sublimation, in kJ/mol", "methods_and_checks": ["Plane-wave PAW DFT in VASP 6.6.1, at 520 eV, without spin–orbit coupling. rev-vdW-DF2 relaxed the crystal, with its cell and in its starting symmetry unless a mode at Γ proved clearly unstable, and the free molecule. r²SCAN-D4, r²SCAN+rVV10 and, in all but the dearest crystals, PBE0-D4 are single points on those structures. The compound is taken to stay this crystal and to evaporate whole: melting, other crystal forms, the loss of a ligand and decomposition weren't calculated, so a value doesn't show that it can be sublimed. In a check against measurements, rev-vdW-DF2 met our marks for enthalpies and temperatures, but missed our mark for changes between like compounds. They're mostly halides, carbonyls, cyclopentadienyls and β-diketonates, with no amide or alkoxide. Some vibrations, single points and gases' shapes were redone after its first scores. On 69 measured crystals the enthalpy's mean error was 13% in rev-vdW-DF2, 13% in r²SCAN-D4, 19% in r²SCAN+rVV10 and 11% in PBE0-D4, with biases of +8%, +3%, +17% and +3%. Part of that is the measurements', as two of one compound differ by 13% on average, in the 39 that have several. In rev-vdW-DF2 the change between 92 like pairs was off by 14 kJ/mol (81% of its mean size), with the right sign in 40 of the 53 changes of 10 kJ/mol or more. On 29, the kelvins at which a measured pressure is reached were off by 8%, 12%, 8% and 12%, in that order of methods, and the pressures by a mean 1.0, 1.6, 1.0 and 1.7 powers of ten. For the 16 metal-organics, hypothetical packings included, log10 of the calculated pressure over the measured one averaged +1.2, +1.9, +0.1 and +2.4, and 9 M(acac)3's entropies of sublimation were 12 to 20% too high, which r²SCAN+rVV10's high enthalpies offset. Hypothetical packings were off by 24% in 25 enthalpies and 15% in 6 temperatures, in rev-vdW-DF2. The worst temperature, ZrBr4's, was off by -44%."], "members": [{"member": "Ga(C4H10NO)(Me)2 in P2_1, COD 7004762", "rev-vdW-DF2": 118.0, "r²SCAN-D4": 115.2, "r²SCAN+rVV10": 121.4, "PBE0-D4": 115.7}, {"member": "In(C4H10NO)(Me)2 in P2_1, hypothetical, packed as its analogue in COD 7004762", "note": "In is larger than Ga, and has few and small ligands here, so the real compound may well form bridges, and be far less volatile.", "rev-vdW-DF2": 122.8, "r²SCAN-D4": 118.4, "r²SCAN+rVV10": 127.7, "PBE0-D4": 117.9}], "agreement": {"margin": 2.0, "all methods": {"on_each_member's_sign": {"agree": 2, "disagree": 0}, "on_each_pair's_order": {"agree": 1, "disagree": 0}}, "r²SCAN-D4 against rev-vdW-DF2": {"on_each_member's_sign": {"agree": 2, "disagree": 0}, "on_each_pair's_order": {"agree": 1, "disagree": 0}, "mean_difference": -3.6, "mean_absolute_difference_as_percent_of_the_mean_size": 3.0, "mean_absolute_difference_in_changes_between_members_as_percent_of_their_mean_size": 33.3}, "r²SCAN+rVV10 against rev-vdW-DF2": {"on_each_member's_sign": {"agree": 2, "disagree": 0}, "on_each_pair's_order": {"agree": 1, "disagree": 0}, "mean_difference": 4.15, "mean_absolute_difference_as_percent_of_the_mean_size": 3.4, "mean_absolute_difference_in_changes_between_members_as_percent_of_their_mean_size": 31.3}, "PBE0-D4 against rev-vdW-DF2": {"on_each_member's_sign": {"agree": 2, "disagree": 0}, "on_each_pair's_order": {"agree": 1, "disagree": 0}, "mean_difference": -3.6, "mean_absolute_difference_as_percent_of_the_mean_size": 3.0, "mean_absolute_difference_in_changes_between_members_as_percent_of_their_mean_size": 54.2}}}, {"quantity": "the temperature at which the crystal's vapour pressure is 133 Pa, in K", "methods_and_checks": ["Plane-wave PAW DFT in VASP 6.6.1, at 520 eV, without spin–orbit coupling. rev-vdW-DF2 relaxed the crystal, with its cell and in its starting symmetry unless a mode at Γ proved clearly unstable, and the free molecule. r²SCAN-D4, r²SCAN+rVV10 and, in all but the dearest crystals, PBE0-D4 are single points on those structures. The compound is taken to stay this crystal and to evaporate whole: melting, other crystal forms, the loss of a ligand and decomposition weren't calculated, so a value doesn't show that it can be sublimed. Every method shares rev-vdW-DF2's harmonic vibrations. The crystal has no thermal expansion or disorder, which overstates the entropy of sublimation and the pressure. The gas is ideal, with one conformer and any mirror image. Above its melting point the real pressure is the liquid's, which is lower. In a check against measurements, rev-vdW-DF2 met our marks for enthalpies and temperatures, but missed our mark for changes between like compounds. They're mostly halides, carbonyls, cyclopentadienyls and β-diketonates, with no amide or alkoxide. Some vibrations, single points and gases' shapes were redone after its first scores. On 69 measured crystals the enthalpy's mean error was 13% in rev-vdW-DF2, 13% in r²SCAN-D4, 19% in r²SCAN+rVV10 and 11% in PBE0-D4, with biases of +8%, +3%, +17% and +3%. Part of that is the measurements', as two of one compound differ by 13% on average, in the 39 that have several. In rev-vdW-DF2 the change between 92 like pairs was off by 14 kJ/mol (81% of its mean size), with the right sign in 40 of the 53 changes of 10 kJ/mol or more. On 29, the kelvins at which a measured pressure is reached were off by 8%, 12%, 8% and 12%, in that order of methods, and the pressures by a mean 1.0, 1.6, 1.0 and 1.7 powers of ten. For the 16 metal-organics, hypothetical packings included, log10 of the calculated pressure over the measured one averaged +1.2, +1.9, +0.1 and +2.4, and 9 M(acac)3's entropies of sublimation were 12 to 20% too high, which r²SCAN+rVV10's high enthalpies offset. Hypothetical packings were off by 24% in 25 enthalpies and 15% in 6 temperatures, in rev-vdW-DF2. The worst temperature, ZrBr4's, was off by -44%."], "members": [{"member": "Ga(C4H10NO)(Me)2 in P2_1, COD 7004762", "rev-vdW-DF2": 417.0, "r²SCAN-D4": 407.0, "r²SCAN+rVV10": 430.0, "PBE0-D4": 409.0}, {"member": "In(C4H10NO)(Me)2 in P2_1, hypothetical, packed as its analogue in COD 7004762", "note": "In is larger than Ga, and has few and small ligands here, so the real compound may well form bridges, and be far less volatile.", "rev-vdW-DF2": 420.0, "r²SCAN-D4": 404.0, "r²SCAN+rVV10": 438.0, "PBE0-D4": 402.0}], "agreement": {"margin": 5.0, "all methods": {"on_each_member's_sign": {"agree": 2, "disagree": 0}, "on_each_pair's_order": {"agree": 0, "disagree": 1}}, "r²SCAN-D4 against rev-vdW-DF2": {"on_each_member's_sign": {"agree": 2, "disagree": 0}, "on_each_pair's_order": {"agree": 0, "disagree": 0, "too_close_to_tell": 1}, "mean_difference": -13.0, "mean_absolute_difference_as_percent_of_the_mean_size": 3.1, "mean_absolute_difference_in_changes_between_members_as_percent_of_their_mean_size": null}, "r²SCAN+rVV10 against rev-vdW-DF2": {"on_each_member's_sign": {"agree": 2, "disagree": 0}, "on_each_pair's_order": {"agree": 0, "disagree": 0, "too_close_to_tell": 1}, "mean_difference": 15.5, "mean_absolute_difference_as_percent_of_the_mean_size": 3.7, "mean_absolute_difference_in_changes_between_members_as_percent_of_their_mean_size": null}, "PBE0-D4 against rev-vdW-DF2": {"on_each_member's_sign": {"agree": 2, "disagree": 0}, "on_each_pair's_order": {"agree": 0, "disagree": 0, "too_close_to_tell": 1}, "mean_difference": -13.0, "mean_absolute_difference_as_percent_of_the_mean_size": 3.1, "mean_absolute_difference_in_changes_between_members_as_percent_of_their_mean_size": null}}}]}